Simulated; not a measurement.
{"formula": "CsAuI3", "space_group": "I4/mmm", "property": "the band gap in LAK, TASK, mTASK or HLE17, semilocal stand-ins for a hybrid", "method": {"name": "a meta-GGA made for gaps, starting from the crystal as relaxed in r²SCAN+rVV10", "program": "VASP 6.6.1", "settings": {"functional": "HLE17"}, "run_in": "HLE17", "in_general": "Each meta-GGA is self-consistent on the ground state's structure and magnetic order, without spin–orbit coupling. In our tests against measured gaps, mean errors for s–p semiconductors and wide-gap insulators were: TASK +0.1 and −0.5 eV, mTASK +0.4 and +0.5, LAK −0.2 and −2.4, HLE17 −0.3 and −1.7, and r²SCAN −0.6 and −2.5. All were low for oxides with empty d shells, and TASK averaged −0.7 in oxides and fluorides. VASP gives the levels, and our own scripts find the band edges. Any check in GPAW calls Libxc through a wrapper of our own for LAK and HLE17, and makes some of its PAW files afresh.", "caveats": ["HLE17's authors scaled its exchange and correlation empirically, partly to match semiconductors' measured band gaps, and this crystal may have been among those used."]}, "structure": {"cell": {"a": 8.216, "c": 11.992}, "sites": [["Cs", "4d", 0, 0.5, 0.25], ["Au", "2a", 0, 0, 0], ["Au", "2b", 0, 0, 0.5], ["I", "4e", 0, 0, 0.2183], ["I", "8h", 0.2689, 0.2689, 0]], "relaxed_in": "r²SCAN+rVV10", "starting_structure": "a measured one from the Crystallography Open Database"}, "values": {"band_gap_in_HLE17_in_eV": 0.4, "excess_of_the_least_direct_gap_over_the_band_gap_in_HLE17_in_eV": 0.03}, "notes_on_the_results": {"notes": ["Band gap in HLE17, by VASP, on the structure that r²SCAN+rVV10 gave: 0.40 eV, indirect, from a point near k = (0.4, 0, 0) to a point near k = (0.49, 0, 0.03). At their nearest, the two edges' k-points lie 0.07 Å⁻¹ apart. The least direct gap is 0.43 eV, at a point near k = (0.45, 0, 0.05). Here k is in the reciprocal axes of the conventional cell.", "Band gap in r²SCAN+rVV10 itself, by our DFT code in the ground state: 0.54 eV, indirect, from a point near k = (0.41, 0, 0.03) to a point near k = (0.49, 0, 0.01)."]}, "run_times": {"this_calculation": ["VASP, HLE17 ground state and band-edge search (10 atoms, 75 k-points): 6.6 min on 16 vCPUs (AMD EPYC)."]}}